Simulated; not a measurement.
{"formula": "TeCl4", "space_group": "C2/c", "property": "a structure, formation energy and energy above competing phases from up to four learned potentials", "method": {"name": "a look by learned potentials, starting from the crystal as relaxed in r²SCAN+rVV10", "program": "UPET 0.3.1; MACE 0.3.16; ASE 3.30", "run_in": "the learned potential PET-MAD", "as_run": ["Learned potentials relaxed the crystal again, with its symmetry kept, so the structure and all values here come from their relaxations and not from DFT's. They give no moments and no gap. This is PET-MAD's structure."], "in_general": "Up to four learned potentials, and not DFT, relax the crystal, its elements and its likeliest competing phases: PET-MAD 1.6 and PET-OMATPES, which learned r²SCAN, and PET-OMat and MACE-MPA-0, which learned PBE. The first that suits it gives the values. None has dispersion or tells magnetic orders apart. For nine in ten dense, nonmagnetic crystals, volume was within 1% of r²SCAN's, and energy above competing phases within 25 meV per atom. ASE relaxes each structure, and our own scripts compare their energies. A gas is taken as a solid, with a fixed correction to r²SCAN's gas in the potentials that learned that functional.", "caveats": ["This crystal's bonds form no network in three dimensions. If its parts are held together only weakly, the volume can be far off, since the energy then changes little with the gaps between them and no potential has dispersion."]}, "notes": ["potential | learned from | space group | volume (Å³ per atom) | formation energy (eV per atom) | height above the lowest mixture (meV per atom) | height above the formula's lowest other listed structure (meV per atom)", "Fixed settings of the potentials' relaxations of a crystal and its competing phases, unless a run says otherwise: BFGS moves the atoms and the cell together, in steps of up to 0.15 Å, until the forces are under 0.003 eV/Å or ten energies in a row lie within 0.04 meV per atom. It stops after 300 steps, or fewer in a cell of over 20 atoms, and has then settled only if its energy moved by under 2 meV per atom in the last fifth of those steps."], "caution": "Some of these results are doubtful; see the notes after them.", "values": {"volume_in_a_learned_potential_at_its_own_relaxed_structure_in_Å³_per_atom": 31.53, "formation_energy_in_a_learned_potential_at_its_own_relaxed_structures_in_eV_per_atom": -0.73, "energy_above_competing_phases_in_a_learned_potential_at_its_own_relaxed_structures_in_meV_per_atom": -224}, "structure": {"cell": {"a": 16.757, "b": 10.417, "c": 14.973, "beta": 116.8}, "sites": [["Te", "8f", 0.0011, 0.2309, 0.3925], ["Te", "8f", 0.1435, 0.4773, 0.821], ["Cl", "8f", 0.0002, 0.4899, 0.8804], ["Cl", "8f", -0.0002, 0.0065, 0.3769], ["Cl", "8f", 0.1131, 0.2412, 0.0583], ["Cl", "8f", 0.1183, 0.2388, 0.5549], ["Cl", "8f", 0.1346, 0.244, 0.3179], ["Cl", "8f", 0.133, 0.2517, 0.8124], ["Cl", "8f", 0.2468, 0.4917, 0.7557], ["Cl", "8f", 0.2484, 0.4828, 0.9906]], "relaxed_in": "r²SCAN+rVV10", "starting_structure": "a measured one from the Crystallography Open Database"}, "notes_on_the_results": {"notes": ["Learned potentials relaxed the crystal again, with its symmetry kept, so the structure and all values here come from their relaxations and not from DFT's. They give no moments and no gap. This is PET-MAD's structure.", "Relaxed TeCl₄: space group C2/c, 40 atoms in the primitive cell, 31.53 Å³ per atom, 2.84 g/cm³", "{\"group\": \"C2/c\", \"cell\": {\"a\": 17.224, \"b\": 10.67, \"c\": 15.383, \"beta\": 116.84}, \"sites\": [[\"Te\", \"8f\", 0.0016, 0.2331, 0.3908], [\"Te\", \"8f\", 0.1415, 0.4782, 0.8197], [\"Cl\", \"8f\", 0.0003, 0.4927, 0.8777], [\"Cl\", \"8f\", 0.0006, 0.0131, 0.377], [\"Cl\", \"8f\", 0.1093, 0.2419, 0.0604], [\"Cl\", \"8f\", 0.116, 0.2408, 0.5494], [\"Cl\", \"8f\", 0.1317, 0.2484, 0.3164], [\"Cl\", \"8f\", 0.132, 0.2574, 0.8105], [\"Cl\", \"8f\", 0.2427, 0.4932, 0.7567], [\"Cl\", \"8f\", 0.2449, 0.4813, 0.985]]}", "Neighbours: Te1 and Te2 have 6 Cl (3 at 2.35 to 2.36 and 3 at 2.92 to 2.97 Å) [TeCl₃ trigonal pyramid]. Cl1 and Cl5 have 3 Te at 2.92 to 2.97 Å. Cl2, Cl3, Cl4, Cl6, Cl7 and Cl8 have 1 Te at 2.35 to 2.36 Å.", "The strongest bonds, judged by their lengths, form separate Te₄Cl₁₆ groups, and the shortest contact between those is Cl–Cl at 3.72 Å.", "PET-MAD | r²SCAN | C2/c | 31.53 | −0.730 | −224 | −1", "PET-OMATPES | r²SCAN | C2/c | 31.66 | −0.736 | −219 | 0", "PET-OMat | PBE | C2/c | 38.14 | −0.615 | −251 | 0", "MACE-MPA-0 | PBE | C2/c | 36.61 | −0.623 | −258 | 1", "Each potential's energies are on its own scale. It relaxed the elements too, and the listed phases that were likeliest to compete: 4 compounds of other formulas and 2 other structures of this formula. In PET-MAD the energy above these competing phases is −224 meV per atom, which is the height above the mixture. The crystal lies within 5 meV per atom of the lowest other listed structure in that potential, which counts as a tie.", "In PET-MAD and PET-OMATPES, the lowest mixture is 84% TeCl₆ (from OQMD, space group R-3) and 16% TeCl (structure by analogy, space group C2/m), by atoms. In PET-OMat and MACE-MPA-0, it is 70% TeCl₆ (from OQMD, space group R-3) and 30% TeCl₂ (structure by analogy, space group P2_12_12_1), by atoms. In each potential, the formula's lowest other listed structure is TeCl₄ (structure by analogy, space group I4_1/amd).", "In PET-OMat and MACE-MPA-0, which learned PBE, the volume is at least 15% larger than in PET-MAD and PET-OMATPES, which learned r²SCAN, where about 2% is usual. This crystal's bonds form no network in three dimensions. If its parts are held together only weakly, the volume can be far off, since the energy then changes little with the gaps between them and no potential has dispersion.", "Relaxing the crystal took 23 steps in PET-MAD, 20 steps in PET-OMATPES (from PET-MAD's result), 38 steps in PET-OMat and 38 steps in MACE-MPA-0."]}, "run_times": {"this_calculation": ["The learned potentials MACE-MPA-0, PET-MAD, PET-OMat and PET-OMATPES, relaxation in each, 11 runs: from 23 s (3 atoms) to 90 s (40 atoms) on 4 vCPUs, summing to 10 min."]}}